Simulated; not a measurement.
{"material": "amorphous SiO₂/largely crystalline HfO₂ with an oxide layer of P, at 10.9×10¹⁴ cations/cm²", "family": "thinner and thicker dipole layers between amorphous silica and largely crystalline hafnia", "design": {"dopant": "P", "codopant": null, "share": 50, "cations": 12}, "added_cations_1e14_per_cm2": {"P": 10.88}, "method": "Learned potentials made this structure. NEP89 quenched the two films, and PET-MAD relaxed them, and then, with every mass set to 25 u, melted the middle of the stack at 5000 K, held it at 3200 K for 4.5 ps, cooled it to 1400 K in 9 ps and then to 100 K, and relaxed it. r²SCAN at 500 eV (PAW, Γ point, dipole correction) then relaxed it for up to 12 steps, towards 0.12 eV/Å. Atoms tagged 0 stayed where the potentials put them, and those tagged 2 moved as one body. The undoped stacks' and crystalline oxides' values were calculated beforehand in the DFT code, with the same PAW files. A threshold shift is the vacuum step of a blank, which is the same stack with a layer of HfO₂, less this stack's. In trials with P alone, at eight cations a cell, no chain of bonds joined the silica to the hafnia in 3 of 16 cells. The shift of such a cell is that of two separate faces with the oxide between them, and not of a bonded gate stack. The blank's layer has as many cations as this one. What HSE06 adds to the blank is taken from a blank with eight. No cell was tested for whether bonds still join the silica to the hafnia.", "check_against_measurements": "At this dose the method failed its check. With La, Al and Y, mean shifts from the blank were 0.37 V off, where predicting no shift gives 0.29, though the three came out in the measured order. From the stack with no layer, which wasn't the check's zero, they were 0.20 V off. The measured values were interpolated or scaled from other doses, and the other elements and quantities are unchecked at this one. No measured shift was compared for P.", "limits": "There is no silicon channel, gate metal or fixed charge, and the layer was put at the interface by hand. The potentials have no explicit long-range electrostatics. PET-MAD's energies favour large dipoles more than r²SCAN's do, so it probably exaggerates differences between layers. The slab's free faces can set its gap. The melt's height is fixed by an assumed volume for each oxide, which the added thickness mostly repeats.", "note": "This is one small glass. Its step scatters from glass to glass by 0.6 to 1.2 V, depending on the layer, so only the mean of many is a prediction. A state's shares are as the DFT code divides it among the atoms, and another division would give other shares.", "zero_of_the_shifts": "The blank only adds HfO₂ to HfO₂, which should shift nothing, yet its vacuum step lies 0.41 ± 0.05 V from that of the stack with no layer, for an unknown cause. So the zero of these shifts is unsure by about that much, and those from the blank were mostly more negative than the measured ones.", "threshold_shift_of_all_cells_V": {"mean": -1.039, "standard_error": 0.156, "cells": 119, "mean_from_the_stack_with_no_layer": -0.634}, "r2SCAN": {"vacuum_step_hafnia_less_silica_eV": -0.076, "slab_gap_eV": 3.817, "highest_filled_state_shares": {"O": 0.94, "Si": 0.0, "Hf": 0.06, "P": 0.0}, "lowest_empty_state_shares": {"O": 0.69, "Si": 0.3, "Hf": 0.0, "P": 0.01}, "threshold_shift_V": -2.715, "largest_force_left_eV_per_angstrom": 0.442, "dopants": {"P": {"effective_coordination_number": 3.82, "oxygen_bond_angstrom": 1.534, "share_of_its_oxygens_on_Si": 0.1, "share_of_its_oxygens_on_Hf": 0.57}}, "Si_O_Si_bridges": 45, "oxygens_on_one_Si": 5, "O_O_bonds": 0}, "structure_from_the_learned_potentials": {"cell_angstrom": [10.5, 10.5, 32.0], "elements": "O O O O O O Si O O O O Si O Si O O O O O O Si Si O O O Si O O Si Si O O Si O O O Si Si O O O Si O Si O Si O O O O O Si Si Si O O Si Si O Si O Si O Si O O O Si O O O Si O Hf Hf O O Hf O Hf Hf O O Hf O O Hf O O O O O Hf Hf Hf O O O O O O Hf O Hf O O O Hf O Hf O Hf Hf Hf O O Hf O O O O O O Hf O O O O O O O O Hf O O O Hf Hf O O Hf Hf O O P O O O O O P O O P P O O O O O P O P P P P O O O O P O O O O O O O O O O P O O O P", "tags": "011100101001001010101011100101000010110010110100011001110010010011011101122211221122222221111111222122221222111221111121211112221121122121222111111111111111111111111111111111111111111111", "positions_angstrom": [[5.513, 0.102, 5.432], [9.715, 0.679, 9.759], [10.371, 6.402, 11.927], [6.286, 6.862, 10.085], [1.048, 9.253, 6.196], [4.401, 6.578, 8.32], [4.307, 3.574, 9.566], [0.268, 1.223, 5.391], [5.733, 1.036, 12.413], [9.171, 1.807, 7.377], [7.974, 6.078, 5.263], [4.423, 1.935, 12.293], [6.774, 4.021, 6.241], [9.333, 6.546, 8.005], [8.218, 0.314, 11.875], [2.059, 8.61, 8.509], [9.708, 8.848, 10.955], [5.366, 3.629, 8.323], [9.272, 6.644, 9.61], [2.837, 3.448, 8.883], [5.156, 7.661, 9.223], [8.251, 4.642, 6.041], [4.578, 4.959, 10.412], [8.028, 7.158, 12.043], [7.165, 4.443, 11.246], [6.03, 10.327, 8.446], [4.247, 4.987, 6.278], [6.376, 0.112, 9.991], [10.263, 1.562, 8.53], [2.533, 8.497, 10.047], [8.074, 7.434, 7.45], [4.642, 2.486, 6.024], [9.298, 1.867, 5.757], [9.106, 3.44, 5.32], [0.326, 0.436, 12.207], [2.879, 0.58, 5.931], [6.663, 0.044, 11.591], [1.338, 5.949, 11.489], [4.71, 0.629, 7.906], [7.489, 8.835, 5.336], [3.068, 1.102, 12.608], [4.408, 0.924, 6.316], [1.919, 7.103, 10.552], [1.835, 0.669, 11.645], [7.22, 0.104, 7.393], [6.12, 5.363, 10.657], [5.75, 8.758, 8.209], [9.016, 5.047, 7.431], [2.831, 7.26, 6.375], [0.183, 3.068, 8.974], [1.719, 1.916, 10.645], [1.318, 0.357, 6.311], [1.547, 7.996, 7.102], [1.519, 3.264, 9.826], [4.58, 3.075, 13.504], [3.057, 8.178, 13.252], [7.268, 7.373, 6.016], [4.265, 6.544, 6.698], [6.29, 9.089, 12.218], [5.257, 3.793, 6.71], [1.049, 0.831, 7.848], [6.916, 7.828, 12.933], [5.643, 7.14, 6.056], [7.098, 10.354, 5.781], [4.432, 2.48, 10.761], [4.14, 8.395, 10.215], [0.276, 7.023, 7.384], [9.639, 10.453, 11.207], [5.669, 6.724, 13.182], [1.39, 4.524, 10.795], [8.124, 0.929, 5.119], [9.33, 7.286, 11.093], [2.535, 2.2, 23.138], [0.461, 1.882, 26.45], [0.461, 7.136, 26.449], [5.714, 3.035, 26.872], [8.112, 5.628, 20.891], [5.411, 3.555, 21.548], [9.215, 8.286, 26.873], [9.212, 9.721, 25.345], [0.727, 1.519, 23.029], [9.29, 2.028, 23.289], [2.206, 8.284, 26.875], [7.461, 7.138, 26.454], [7.46, 0.632, 24.864], [3.96, 0.632, 24.862], [2.211, 4.47, 25.352], [5.712, 8.286, 26.881], [9.212, 5.844, 26.822], [5.699, 7.208, 22.742], [5.855, 4.766, 23.131], [1.89, 7.213, 22.556], [7.579, 1.306, 22.837], [7.872, 3.546, 19.655], [7.461, 8.324, 18.517], [0.744, 1.134, 21.021], [7.464, 3.358, 25.057], [3.961, 5.883, 24.867], [0.464, 5.875, 24.869], [4.56, 4.986, 17.501], [0.463, 3.349, 25.06], [3.96, 7.134, 26.453], [5.708, 0.594, 26.819], [2.21, 9.719, 25.343], [2.246, 4.85, 23.28], [0.461, 8.599, 25.05], [2.214, 5.842, 26.823], [5.713, 4.475, 25.348], [3.836, 7.649, 18.173], [3.922, 0.835, 22.76], [9.065, 7.423, 19.289], [5.711, 9.723, 25.349], [9.215, 4.473, 25.351], [5.536, 8.743, 21.376], [7.985, 0.5, 21.033], [9.144, 4.864, 23.283], [4.559, 6.003, 19.349], [5.584, 2.029, 22.898], [2.209, 3.031, 26.88], [4.013, 2.133, 20.729], [3.962, 3.357, 25.062], [7.811, 8.305, 21.643], [2.038, 10.12, 23.11], [3.748, 6.214, 22.709], [6.022, 4.35, 19.706], [9.21, 0.592, 26.817], [3.962, 8.606, 25.064], [0.46, 0.625, 24.865], [6.874, 2.592, 14.607], [7.412, 3.015, 21.491], [7.46, 5.884, 24.869], [1.433, 7.2, 17.238], [2.081, 8.824, 21.353], [9.212, 3.034, 26.877], [5.709, 5.844, 26.821], [5.748, 9.97, 23.082], [7.462, 1.888, 26.446], [0.461, 5.569, 22.673], [7.46, 8.606, 25.062], [2.21, 0.589, 26.816], [3.96, 1.884, 26.448], [7.526, 6.213, 22.806], [9.059, 4.997, 18.789], [4.036, 5.012, 21.147], [7.533, 0.38, 19.579], [5.518, 7.253, 15.605], [1.853, 2.906, 19.621], [4.814, 2.954, 16.046], [3.971, 2.767, 18.35], [9.995, 8.356, 16.099], [3.792, 3.736, 17.077], [9.427, 7.316, 23.03], [10.404, 8.918, 21.369], [9.21, 8.655, 22.242], [2.458, 6.995, 13.856], [5.782, 4.866, 14.794], [9.027, 9.852, 23.208], [1.268, 7.081, 14.804], [6.73, 9.189, 16.66], [3.617, 6.109, 14.675], [3.15, 1.948, 19.426], [2.804, 0.587, 19.066], [2.36, 7.352, 18.478], [9.262, 6.043, 19.88], [0.958, 8.253, 16.056], [5.58, 3.222, 14.715], [3.853, 9.938, 21.31], [7.512, 8.091, 14.447], [7.637, 6.968, 16.846], [2.457, 3.807, 16.517], [0.554, 2.565, 20.466], [2.134, 9.827, 10.818], [1.726, 8.386, 19.413], [8.524, 10.075, 18.751], [0.054, 5.974, 20.678], [7.209, 1.737, 18.964], [9.81, 2.667, 19.637], [3.861, 7.542, 21.062], [1.949, 9.313, 15.896], [6.113, 7.35, 19.639], [2.473, 5.972, 19.156], [5.119, 6.218, 14.543], [0.536, 3.465, 21.719], [2.16, 5.811, 12.878], [6.301, 9.901, 19.633], [6.97, 7.926, 15.893]]}, "structure_after_r2SCAN": {"cell_angstrom": [10.5, 10.5, 32.0], "elements": "O O O O O O Si O O O O Si O Si O O O O O O Si Si O O O Si O O Si Si O O Si O O O Si Si O O O Si O Si O Si O O O O O Si Si Si O O Si Si O Si O Si O Si O O O Si O O O Si O Hf Hf O O Hf O Hf Hf O O Hf O O Hf O O O O O Hf Hf Hf O O O O O O Hf O Hf O O O Hf O Hf O Hf Hf Hf O O Hf O O O O O O Hf O O O O O O O O Hf O O O Hf Hf O O Hf Hf O O P O O O O O P O O P P O O O O O P O P P P P O O O O P O O O O O O O O O O P O O O P", "tags": "011100101001001010101011100101000010110010110100011001110010010011011101122211221122222221111111222122221222111221111121211112221121122121222111111111111111111111111111111111111111111111", "positions_angstrom": [[5.513, 0.102, 5.432], [9.74, 0.658, 9.752], [10.433, 6.445, 11.966], [6.298, 6.831, 10.032], [1.048, 9.253, 6.196], [4.401, 6.578, 8.32], [4.31, 3.55, 9.564], [0.268, 1.223, 5.391], [5.7, 0.929, 12.402], [9.171, 1.807, 7.377], [7.974, 6.078, 5.263], [4.459, 1.913, 12.262], [6.774, 4.021, 6.241], [9.333, 6.546, 8.005], [8.243, 0.368, 11.867], [2.059, 8.61, 8.509], [9.689, 8.847, 10.989], [5.366, 3.629, 8.323], [9.348, 6.637, 9.601], [2.837, 3.448, 8.883], [5.162, 7.659, 9.218], [8.251, 4.642, 6.041], [4.603, 4.922, 10.43], [8.03, 7.018, 11.927], [7.253, 4.361, 11.003], [6.03, 10.327, 8.446], [4.247, 4.987, 6.278], [6.413, 0.148, 9.966], [10.263, 1.562, 8.53], [2.558, 8.531, 10.048], [8.074, 7.434, 7.45], [4.642, 2.486, 6.024], [9.298, 1.867, 5.757], [9.106, 3.44, 5.32], [0.353, 0.417, 12.212], [2.879, 0.58, 5.931], [6.706, 0.038, 11.558], [1.403, 5.983, 11.548], [4.71, 0.629, 7.906], [7.489, 8.835, 5.336], [3.072, 1.148, 12.614], [4.408, 0.924, 6.316], [1.981, 7.149, 10.622], [1.848, 0.703, 11.647], [7.22, 0.104, 7.393], [6.169, 5.313, 10.556], [5.75, 8.758, 8.209], [9.016, 5.047, 7.431], [2.831, 7.26, 6.375], [0.187, 3.07, 8.977], [1.697, 1.969, 10.682], [1.318, 0.357, 6.311], [1.547, 7.996, 7.102], [1.516, 3.301, 9.836], [4.741, 3.093, 13.393], [3.019, 8.163, 13.375], [7.268, 7.373, 6.016], [4.265, 6.544, 6.698], [6.403, 9.036, 12.084], [5.257, 3.793, 6.71], [1.049, 0.831, 7.848], [6.996, 7.784, 12.837], [5.643, 7.14, 6.056], [7.098, 10.354, 5.781], [4.458, 2.42, 10.716], [4.166, 8.417, 10.209], [0.276, 7.023, 7.384], [9.655, 10.46, 11.214], [5.705, 6.753, 13.116], [1.428, 4.586, 10.786], [8.124, 0.929, 5.119], [9.377, 7.266, 11.085], [3.772, 1.995, 23.006], [1.705, 1.687, 26.343], [1.705, 6.942, 26.341], [6.958, 2.84, 26.765], [9.2, 5.34, 20.823], [6.639, 3.338, 21.462], [10.459, 8.091, 26.766], [10.456, 9.526, 25.237], [1.936, 1.343, 22.944], [10.477, 1.799, 23.168], [3.45, 8.089, 26.767], [8.705, 6.943, 26.346], [8.704, 0.437, 24.757], [5.204, 0.437, 24.754], [3.455, 4.276, 25.244], [6.956, 8.091, 26.774], [10.456, 5.649, 26.715], [6.891, 7.005, 22.624], [7.127, 4.556, 23.018], [3.129, 7.033, 22.4], [8.795, 1.03, 22.68], [8.998, 3.308, 19.478], [8.701, 8.055, 18.167], [1.809, 0.947, 20.947], [8.708, 3.164, 24.95], [5.205, 5.688, 24.759], [1.708, 5.68, 24.762], [5.507, 4.641, 17.468], [1.707, 3.154, 24.952], [5.204, 6.939, 26.346], [6.952, 0.399, 26.711], [3.454, 9.524, 25.236], [3.478, 4.676, 23.174], [1.705, 8.404, 24.943], [3.458, 5.647, 26.716], [6.957, 4.28, 25.24], [4.742, 7.283, 17.963], [5.163, 0.628, 22.67], [10.101, 7.235, 19.356], [6.955, 9.528, 25.242], [10.459, 4.278, 25.243], [6.797, 8.509, 21.228], [9.261, 0.237, 20.837], [10.38, 4.673, 23.175], [5.712, 5.786, 19.258], [6.81, 1.827, 22.811], [3.453, 2.836, 26.772], [5.244, 1.89, 20.618], [5.206, 3.162, 24.955], [9.023, 8.054, 21.612], [3.263, 9.926, 22.988], [4.962, 6.028, 22.592], [7.151, 4.095, 19.546], [10.454, 0.397, 26.71], [5.206, 8.411, 24.957], [1.704, 0.43, 24.758], [7.215, 2.709, 14.099], [8.591, 2.719, 21.302], [8.704, 5.69, 24.762], [2.201, 6.786, 17.372], [3.316, 8.657, 21.227], [10.456, 2.839, 26.77], [6.953, 5.649, 26.714], [7.059, 9.782, 22.933], [8.706, 1.693, 26.339], [1.678, 5.385, 22.567], [8.704, 8.411, 24.955], [3.454, 0.394, 26.708], [5.204, 1.689, 26.34], [8.749, 6.025, 22.73], [10.106, 4.863, 18.649], [5.269, 4.802, 21.062], [8.774, 0.108, 19.396], [5.792, 7.218, 15.552], [3.041, 2.651, 19.592], [5.353, 2.754, 15.824], [5.003, 2.32, 18.176], [10.429, 7.808, 16.778], [4.617, 3.462, 17.119], [10.686, 7.118, 22.962], [11.62, 8.718, 21.278], [10.44, 8.437, 22.157], [2.552, 6.924, 13.981], [5.968, 4.86, 14.658], [10.244, 9.648, 23.102], [1.451, 6.888, 15.05], [7.357, 9.015, 16.604], [3.792, 6.09, 14.707], [4.28, 1.64, 19.412], [3.873, 0.256, 19.201], [3.337, 6.988, 18.482], [10.325, 5.818, 19.823], [1.389, 7.853, 16.47], [5.914, 3.219, 14.456], [5.128, 9.693, 21.247], [7.693, 8.043, 14.287], [8.063, 6.677, 16.492], [3.211, 3.648, 16.829], [1.705, 2.387, 20.407], [2.178, 9.886, 10.786], [2.798, 8.112, 19.353], [9.71, 9.844, 18.469], [1.133, 5.718, 20.588], [8.415, 1.472, 18.799], [11.0, 2.588, 19.548], [5.098, 7.319, 20.866], [2.135, 9.076, 16.234], [7.286, 7.098, 19.353], [3.544, 5.669, 19.219], [5.292, 6.21, 14.51], [1.752, 3.278, 21.66], [2.198, 5.79, 12.959], [7.57, 9.603, 19.473], [7.314, 7.768, 15.795]]}, "run_times": ["melt and quench of 2 cells with the learned potential PET-MAD, 64 runs (186 atoms): 3,452 to 8,199 s each on 4 vCPUs (AMD EPYC, Intel Xeon).", "r²SCAN relaxation, 126 runs (186 atoms): 158 to 898 s each on 16 vCPUs (AMD EPYC, Intel Xeon).", "HSE06 single point, 4 runs (186 atoms): 742 to 1,096 s each on 16 vCPUs (AMD EPYC)."]}